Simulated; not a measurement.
{"formula": "SrCa5O6", "space_group": "C2/m", "property": "point defect", "of": {"defect": "O vacancy", "site": ["O", "8j", 0.2433, 0.3281, 0.7462]}, "method": {"name": "HSE06 supercell at one k-point, with the atoms held where r²SCAN left them after a search in PBEsol, and corrected for its size", "program": "VASP 6.6.1, with our DFT code for the band gap and the permittivities, and pydefect 0.10.1 for the correction", "known_error": "Seven anion vacancies' levels were 0.5 eV from measured ones on average."}, "notes": ["The remaining notes are on the crystal's structure and ground state.", "The gap in r²SCAN is typically 20 to 30% too narrow, by our tests."], "caution": "Some of these results are doubtful; see the notes after them.", "values": {"host_band_gap_eV": 5.19, "stable_charges": [2, 1, 0], "further_charges_may_be_stable": true, "transition_levels": [{"charges": "+2/+1", "above_valence_band_eV": 2.26, "below_conduction_band_eV": 2.93}, {"charges": "+1/0", "above_valence_band_eV": 3.93, "below_conduction_band_eV": 1.26}]}, "structure": {"cell": {"a": 5.954, "b": 10.314, "c": 5.949, "beta": 109.48}, "sites": [["Sr", "2a", 0, 0, 0], ["Ca", "2d", 0, 0.5, 0.5], ["Ca", "4g", 0, 0.3334, 0], ["Ca", "4h", 0, 0.1683, 0.5], ["O", "4i", 0.2582, 0, 0.7435], ["O", "8j", 0.2433, 0.3281, 0.7462]], "relaxed_in": "r²SCAN", "starting_structure": "a calculated one from the Alexandria database"}, "ground_state": {"method": "r²SCAN", "program": "our DFT code", "energy_above_hull_meV_per_atom": 19, "magnetic_order": "none"}, "notes_on_the_results": {"notes": ["Charges from +2 to 0 were calculated, in a supercell of 60 atoms whose images lie 9.7 Å apart. There, at one mean-value k-point, away from Γ, VASP relaxed six defect structures with PBEsol, and then, with r²SCAN, the best at each charge that the defect held. A relaxation stops, often at its first step in the second functional, once it is predicted to gain under 4 meV more in the first or 8 meV in the second, and that gain is counted. One that runs out of steps may have up to 50 meV left. The size correction (after Kumagai and Oba) uses a static permittivity of 15.3 to 15.6 by axis. Of two sites it is on the one that is lowest at a charge of +2, by 0.05 eV in PBEsol. Its other charges were started only there, and on another site its levels may differ.", "VASP then ran HSE06 on three of the defect's structures and on the perfect cell, with the atoms held. Those are the states that were stable in r²SCAN or might become so, and the hybrid hasn't tested any other charge. The valence-band top is the perfect cell's highest level, moved by r²SCAN's step from its k-point to the true top, and the gap of 5.2 eV is HSE06's by our DFT code.", "As the Fermi level rises through the gap, the defect's charge goes from +2 to +1, then 0. (+2/+1) lies 2.26 eV above the valence-band top and 2.93 eV below the conduction-band bottom. (+1/0) lies 3.93 eV above the valence-band top and 1.26 eV below the conduction-band bottom. No negative state was found to be stable in the gap.", "Counting from the valence-band top, the study from r²SCAN's energies, in the same gap, has (+2/+1) at 2.26 eV; (+1/0) at 3.98 eV.", "At a charge of +2, its 5 nearest Ca (at first 2.35 to 2.44 Å away) move about 0.2 Å outwards, and its nearest Sr (at first 2.49 Å away) moves about 0.1 Å outwards. At a charge of +1, with one unpaired electron and 71% of the atoms' spin on one Sr and five Ca, its 5 nearest Ca (at first 2.35 to 2.44 Å away) move about 0.15 Å outwards, and its nearest Sr (at first 2.49 Å away) moves about 0.05 Å outwards. At a charge of 0, its 5 nearest Ca (at first 2.35 to 2.44 Å away) move about 0.05 Å outwards, and its nearest Sr (at first 2.49 Å away) moves by under 0.05 Å on average.", "No run was made at a negative charge, since the search stops where PBEsol shows no level of the defect's own for more electrons, so such a state isn't ruled out.", "HSE06 often makes so wide a gap too narrow, by a few tenths of an eV or, in the widest, by over 2 eV, so levels may lie further from one edge or both than is given, and one just inside the true gap may be missed."]}, "run_times": {"this_property": ["Our DFT code, r²SCAN single point (12 atoms, 60 k-points): 9 s on 4 vCPUs (AMD EPYC).", "Our DFT code, HSE06 single point with band energies (12 atoms, 36 k-points, bands at 1 k-point): 34 s on 16 vCPUs (AMD EPYC).", "Our DFT code, r²SCAN single point with band energies (12 atoms, 5×5×5 k-mesh, bands at 4 k-points): 13 s on 4 vCPUs (AMD EPYC).", "Our DFT code, r²SCAN DFPT Γ-point phonons, permittivity and Born charges with their ground state (12 atoms, 60 k-points, further k-points of its own for the field's response): 26 s on 16 vCPUs (AMD EPYC).", "pydefect, finite-size charge corrections, 8 runs: 2 to 3 s each on 4 vCPUs, summing to 19 s.", "Its runs, timed or not, include those on the perfect crystal, and the semilocal search for the defect's structures."]}}